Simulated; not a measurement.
{"property": "migration barrier of a dopant or an impurity", "host": "Ge", "host_structure": "diamond-cubic", "guest": "Sb", "defect": "interstitial Sb", "charge": 1, "unpaired_electrons": 0, "choice_of_charge": "A rough first look in r²SCAN tried the charges +3, +1, 0 and −1. This one was taken as the lowest of those over part of the gap. It needn't be the stable one at a given Fermi level.", "definition": "The highest point of the lowest path that was found on which the guest can travel without end in at least one direction, counted from the defect's lowest form (a form is a relaxed local minimum), at a fixed charge and spin. As for diffusion in equilibrium, the path needn't pass through that form, though a guest that starts there has to get out of it first. The guest may take a host atom's site while that atom stays beside it (within 3.3 Å for the lowest form, unless the path has a lower one, and about 4.7 Å on the way, or 0.3 Å more in the larger cell). It leaves out the energy to form the defect, and any trapping at others.", "method": "Plane-wave PAW DFT in our DFT code, on the host's r²SCAN lattice, with the supercell fixed and all atoms free. Forms were relaxed from many starts and joined by climbing-image elastic bands, in r²SCAN at 420 eV, in 64 sites with 2×2×2 k-points. The search then went on from its low forms and hops in 216 sites with one mean-value k-point. In all it took 177 relaxations and 114 bands in r²SCAN. r²SCAN's barrier is from single points on the deciding structures, at 520 eV with 2×2×2 k-points. HSE06's adds to each of those the change from r²SCAN to HSE06 in the 64-site cell, where both relaxed the forms and the bands. HSE06 had no search of its own. The barrier has no spin polarisation. Single points at 420 eV, with the searches' k-points, then tested the lowest form and the highest saddle against r²SCAN's triplet and, if that lay under 2.5 eV above, against a start with opposite spins. Warnings about magnetism can come from those. A charged cell has a uniform background, and no correction, which would nearly cancel in a barrier. There is no zero-point, thermal, spin–orbit or added dispersion term.", "known_errors": "Against measured barriers of interstitials, r²SCAN missed 13 in covalent semiconductors, mostly silicon, by 0.11 eV on average (at worst 0.75 too low); 5 of H, Li and He in TiO₂, SnO₂ and In₂O₃ by 0.42 eV on average (at worst 1.15 too low); and 10 loosely measured ones, most in nitrides, by 0.43 eV on average (at worst 1.15 too low). HSE06 did about as well. None was of a halogen or in HfO₂, ZrO₂ or Al₂O₃, and a measured barrier can include trapping or be along a harder direction. The search can miss a lower form or path. A second one, with other random starts and twice the effort, moved 3 of 97 barriers by over 0.1 eV. VASP, on the same structures, came within 0.02 eV of 18 r²SCAN barriers of closed-shell defects in hosts with a gap, on average, and 0.11 at worst.", "migration_barrier_eV": {"r2SCAN": 0.8, "HSE06": 0.91}, "r2SCAN_barrier_is_for_travel": "in all three dimensions", "directions": {"about": "These are r²SCAN's as relaxed, and those by extent count from form A. Directions and planes are in the conventional cell, and stand for their equivalents, which together may span more dimensions than one path does. All but the lowest had a lighter search, and so are upper bounds.", "r2SCAN_barriers_by_extent_of_travel_eV": {"in all three dimensions": 0.74}, "if_it_never_rests_on_a_host_site": {"r2SCAN_barrier_eV": 0.63, "from_a_form_whose_r2SCAN_energy_is_eV": 0.1, "which_is": "Sb between the sites, with a displaced Ge atom 2.7 Å from it. Nearest to the guest are 4 Ge at 2.57 to 2.74 Å and 2 Ge at 3.08 to 3.20 Å."}}, "path": {"about": "Structures and energies here are r²SCAN's as relaxed, before the final single points, and energies count from form A. A letter stands for all of a form's copies by symmetry, and a hop may be taken either way. Up to five of the lowest forms are listed, with those on the path. Other atoms than those named may lie well off their sites.", "forms": {"A": {"r2SCAN_energy_eV": 0.0, "is": "Sb on a site of Ge, with a displaced Ge atom 2.6 Å from it. Nearest to the guest are 4 Ge at 2.62 to 2.65 Å."}, "B": {"r2SCAN_energy_eV": 0.1, "is": "Sb between the sites, with a displaced Ge atom 2.7 Å from it. Nearest to the guest are 4 Ge at 2.57 to 2.74 Å and 2 Ge at 3.08 to 3.20 Å."}, "C": {"r2SCAN_energy_eV": 0.31, "is": "Sb on a site of Ge, with a displaced Ge atom 2.8 Å from it. Nearest to the guest are 5 Ge at 2.63 to 2.76 Å."}, "D": {"r2SCAN_energy_eV": 0.52, "is": "Sb on a site of Ge, with a displaced Ge atom 3.1 Å from it. Nearest to the guest are 4 Ge at 2.63 to 2.72 Å and 1 Ge at 3.06 Å."}, "E": {"r2SCAN_energy_eV": 0.54, "is": "Sb between the sites. Nearest to the guest are 3 Ge at 2.48 to 2.58 Å."}, "F": {"r2SCAN_energy_eV": 0.57, "is": "Sb between the sites. Nearest to the guest are 3 Ge at 2.47 to 2.61 Å and 1 Ge at 3.05 Å."}}, "hops": [{"hop": 1, "between": ["A", "B"], "largest_moves": "Ge by 2.0 Å, Ge by 1.4 Å and Sb by 1.2 Å", "r2SCAN_energies_along_it_eV": [-0.04, 0.1, 0.32, 0.42, 0.51, 0.59, 0.57, 0.58, 0.25, 0.12]}, {"hop": 2, "between": ["B", "F"], "largest_moves": "Ge by 1.2 Å", "r2SCAN_energies_along_it_eV": [0.1, 0.34, 0.66, 0.61, 0.62]}, {"hop": 3, "between": ["B", "F"], "largest_moves": "Sb by 1.5 Å and Ge by 1.2 Å", "r2SCAN_energies_along_it_eV": [0.1, 0.28, 0.59, 0.74, 0.63, 0.61, 0.57], "is_the_highest": true}], "a_sequence_of_hops_that_repeats": [1, 2, 3, 1], "at_the_highest_saddle": "Nearest to the guest are 2 Ge at 2.50 to 2.51 Å, 2 Ge at 2.74 to 2.76 Å and 2 Ge at 3.10 Å."}, "r2SCAN_as_relaxed_by_sites_in_the_supercell_eV": {"64": 0.93, "216": 0.74, "64, for the larger cell's form and saddle": 0.93}, "structures": {"about": "The cells are the host's r²SCAN ones. The atoms are those within 4.5 Å of the guest, in Å from it, as r²SCAN relaxed them. The saddle needn't lie beside the lowest form.", "space_group": "Fd-3m (227)", "conventional_cell_ang": [[5.675, 0.0, 0.0], [0.0, 5.675, 0.0], [0.0, 0.0, 5.675]], "supercell_ang": [[0.0, -17.025, 0.0], [-17.025, 0.0, 0.0], [0.0, 0.0, -17.025]], "lowest_form": ["Sb 0.00 0.00 0.00", "Ge -1.51 1.47 1.56", "Ge 1.56 1.47 -1.51", "Ge 0.54 -2.52 0.54", "Ge -1.54 -1.51 -1.54", "Ge -2.85 2.79 0.00", "Ge 0.00 2.79 -2.85", "Ge 0.05 2.79 2.91", "Ge 2.91 2.79 0.05", "Ge -2.85 -0.10 2.89", "Ge 2.89 -0.10 -2.85", "Ge 2.36 -2.34 2.36", "Ge -2.85 -2.93 0.01", "Ge 0.01 -2.93 -2.85", "Ge -2.90 -0.04 -2.90", "Ge 2.93 -0.03 2.92", "Ge 3.02 -3.07 -0.09", "Ge -0.09 -3.07 3.02"], "highest_saddle": ["Sb 0.00 0.00 0.00", "Ge 2.24 0.19 1.09", "Ge -0.29 -2.25 -1.09", "Ge 0.16 1.38 2.36", "Ge -1.45 -0.20 -2.34", "Ge -1.31 2.70 0.77", "Ge -2.74 1.26 -0.73", "Ge 3.26 1.43 -0.71", "Ge -1.46 -3.28 0.75", "Ge 1.58 2.62 -2.08", "Ge 0.18 1.20 -3.56", "Ge -2.66 -1.62 2.12", "Ge -1.25 -0.22 3.60", "Ge 0.17 4.06 -0.67", "Ge -4.10 -0.21 0.71", "Ge 1.64 -3.18 -2.20", "Ge 3.15 -1.70 2.25"]}, "warnings_in_any_run_including_those_set_aside": {"cutoff_below_recommended": "The cutoff of 420 eV is below the recommended 500 eV.", "neb_end_point": "The last end point has a residual force of 0.0517 eV/Å, so the barrier from this end point is underestimated.", "barrier_in_doubt": "Irregular forces or failed SCFs left it unclear whether the highest-energy image is a first-order saddle point.", "lost_moment": "An atom or the cell lost its initial magnetic moment."}, "run_times": ["a first look at one charge, with several r²SCAN relaxations side by side, in our DFT code (65 atoms): 504 s on 16 vCPUs (AMD EPYC).", "a stretch of the search, which is many r²SCAN relaxations and elastic bands, in our DFT code, 8 runs (65 atoms): 2,020 to 6,601 s each on 16 vCPUs (AMD EPYC).", "r²SCAN single point, in our DFT code, 2 runs (65 atoms): 64 to 77 s each on 16 vCPUs (AMD EPYC).", "a stretch of the search, which is many r²SCAN relaxations and elastic bands, in our DFT code, 6 runs (217 atoms): 2,137 to 6,940 s each on 32 vCPUs (AMD EPYC).", "r²SCAN single point, at the higher cutoff and on the finer mesh, in our DFT code, 5 runs (217 atoms): 386 to 637 s each on 16 vCPUs (AMD EPYC).", "relaxations in r²SCAN and then in HSE06, in our DFT code, 2 runs (65 atoms): 327 to 404 s each on 16 vCPUs (AMD EPYC).", "elastic bands in r²SCAN and then in HSE06, with their ends' relaxations, in our DFT code, 3 runs (65 atoms): 2,029 to 3,158 s each on 16 vCPUs (AMD EPYC).", "HSE06 single point, in our DFT code (65 atoms): 313 s on 16 vCPUs (AMD EPYC).", "r²SCAN single points that test a closed shell against spin-polarised states, in our DFT code (217 atoms): 844 s on 32 vCPUs (AMD EPYC).", "r²SCAN and HSE06 single points that test a closed shell against spin-polarised states, in our DFT code, 2 runs (65 atoms): 1,899 to 1,924 s each on 16 vCPUs (AMD EPYC)."]}